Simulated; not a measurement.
{"formula": "Sm3Sb5O12", "space_group": "I-43m", "property": "elastic stiffness", "method": {"name": "r²SCAN, from the stresses under strains of about 1% with the atoms relaxed, at 0 K", "program": "our DFT code", "known_error": "In our tests of r²SCAN on semiconductors and insulators without moments, the bulk modulus was typically 6% from the measured one (167 crystals), and the shear modulus 4%, mostly too high (57)."}, "notes": ["The constants are the independent ones, in Voigt's notation.", "The first three moduli are a polycrystal's, as Hill's means of Reuss's and Voigt's bounds, and they give the sound speeds and the Debye temperature. The hydrostatic bulk modulus is a single crystal's, in the limit of zero pressure. The minimum conductivity is Cahill's estimate of what vibrations alone would carry in the same solid fully disordered, at high temperature, and isn't the crystal's.", "An elastically stable crystal can still have unstable vibrations.", "With 4f held in the core, any softening from those electrons' order or their response to a strain is left out. In our tests on 19 such crystals of trivalent lanthanides, eight of them elements, the bulk modulus was typically 4% from the measured one.", "The values leave out spin–orbit coupling.", "The remaining notes are on the crystal's structure and ground state.", "Sm is calculated as trivalent, with its 4f electrons held in the core, so their moment and levels are left out. Its PAW file is pslibrary's, regenerated with an added f projector that was set by agreement with VASP.", "Sm's empty 4f level may really lie below the conduction band, and narrow the gap.", "The gap in r²SCAN is usually too narrow, unless a real 4f level lies inside it.", "The ground state's values with spin–orbit coupling are our DFT code's without it, plus the changes that VASP finds in r²SCAN, since our DFT code can't add it with our PAW files that hold 4f electrons in the core."], "structure": {"cell": {"a": 10.941}, "sites": [["Sm", "12d", 0.25, 0.5, 0], ["Sb", "8c", 0.2447, 0.2447, 0.2447], ["Sb", "12e", 0.2811, 0, 0], ["O", "24g", 0.0986, 0.0986, 0.3931], ["O", "24g", 0.1388, 0.1388, 0.6636]], "relaxed_in": "r²SCAN", "starting_structure": "a calculated one from the Materials Project"}, "values": {"bulk_modulus_GPa": 67.5, "shear_modulus_GPa": 44.6, "young_modulus_GPa": 110, "poisson_ratio": 0.23, "elastically_stable": true, "elastic_constants_GPa": {"C11": 136, "C12": 33.2, "C44": 40.5}, "density_g_per_cm3": 6.35, "hydrostatic_bulk_modulus_GPa": 67.5, "bulk_modulus_bounds_GPa": [67.5, 67.5], "shear_modulus_bounds_GPa": [44.3, 44.9], "universal_anisotropy_index": 0.06, "bulk_over_shear_modulus": 1.51, "young_moduli_along_x_y_z_GPa": [123, 123, 123], "linear_compressibilities_along_x_y_z_per_TPa": [4.94, 4.94, 4.94], "longitudinal_sound_speed_km_per_s": 4.47, "transverse_sound_speed_km_per_s": 2.65, "mean_sound_speed_km_per_s": 2.94, "debye_temperature_K": 344, "minimum_lattice_thermal_conductivity_W_per_m_K": 0.84}, "ground_state": {"method": "r²SCAN", "program": "our DFT code", "energy_above_hull_meV_per_atom": 0, "magnetic_order_without_4f_moments": "none"}, "run_times": {"this_property": ["Our DFT code, r²SCAN relaxation in a fixed cell for the elastic constants, 3 runs (40 atoms, 3×3×3 k-mesh): from 19 s (3 steps) to 72 s (6 steps) on 16 vCPUs (AMD EPYC), summing to 2.4 min."]}}